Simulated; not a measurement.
{"formula": "LaAlO3", "space_group": "R-3c", "property": "shifts of the vibrations at Γ with pressure", "method": {"name": "harmonic modes at Γ, from force constants by perturbation theory in r²SCAN, in cells with 2% less and more volume, with the shape and atoms relaxed", "program": "The DFT code, with our own scripts for the modes and their slopes", "known_error": "In our tests on 14 insulators without moments, half of 62 measured slopes, all under 10 cm⁻¹ per GPa, were met within 0.4, and nine in ten within 1.1."}, "notes": ["A Grüneisen parameter is −d ln ν/d ln V, and a slope is that times the frequency over the bulk modulus, both at zero pressure and 0 K.", "Under 50 cm⁻¹ neither a Grüneisen parameter nor a slope counts as a value, since a small error in the forces can change them much.", "In our tests, two codes' Grüneisen parameters differed by up to 0.15 for lines above 170 cm⁻¹, and mostly by up to 0.4 for those from 90 to 150, and none under 90 was compared. For a line near 90 cm⁻¹ that pressure softens fast, they were −5.9 and −4.4.", "Polar modes are taken at their transverse frequencies.", "The remaining notes are on the crystal's structure and ground state.", "The gap in r²SCAN is typically 20 to 30% too narrow, by our tests."], "structure": {"cell": {"a": 5.368, "c": 13.11}, "sites": [["La", "6a", 0, 0, 0.25], ["Al", "6b", 0, 0, 0], ["O", "18e", 0.4704, 0, 0.25]], "relaxed_in": "r²SCAN", "starting_structure": "a measured one from the Crystallography Open Database"}, "values": {"highest_mode_slope_cm-1_per_GPa": 5.8, "highest_mode_gruneisen_parameter": 1.53, "least_gruneisen_parameter_of_modes_from_50_cm-1": -4.3, "modes": [{"frequency_cm-1": 33, "symmetry": "Eg", "allowed_in": "Raman", "gruneisen_parameter": null, "slope_cm-1_per_GPa": null, "kinetic_energy_and_motion": "O 98%"}, {"frequency_cm-1": 150, "symmetry": "Eg", "allowed_in": "Raman", "gruneisen_parameter": 1.4, "slope_cm-1_per_GPa": 1.0, "kinetic_energy_and_motion": "La 98%"}, {"frequency_cm-1": 152, "symmetry": "A1g", "allowed_in": "Raman", "gruneisen_parameter": -4.3, "slope_cm-1_per_GPa": -3.3, "kinetic_energy_and_motion": "O 100%"}, {"frequency_cm-1": 425, "symmetry": "Eu", "allowed_in": "infrared", "gruneisen_parameter": 1.35, "slope_cm-1_per_GPa": 2.9, "kinetic_energy_and_motion": "Al 67%, O 33%"}, {"frequency_cm-1": 464, "symmetry": "Eg", "allowed_in": "Raman", "gruneisen_parameter": 2.9, "slope_cm-1_per_GPa": 6.7, "kinetic_energy_and_motion": "O 100%; stretches Al–O"}, {"frequency_cm-1": 481, "symmetry": "Eg", "allowed_in": "Raman", "gruneisen_parameter": 0.84, "slope_cm-1_per_GPa": 2.0, "kinetic_energy_and_motion": "O 100%"}, {"frequency_cm-1": 491, "symmetry": "Eu", "allowed_in": "infrared", "gruneisen_parameter": 1.5, "slope_cm-1_per_GPa": 3.7, "kinetic_energy_and_motion": "Al 100%; stretches Al–O"}, {"frequency_cm-1": 638, "symmetry": "A2u", "allowed_in": "infrared", "gruneisen_parameter": 2.29, "slope_cm-1_per_GPa": 7.3, "kinetic_energy_and_motion": "O 93%; stretches Al–O"}, {"frequency_cm-1": 649, "symmetry": "Eu", "allowed_in": "infrared", "gruneisen_parameter": 2.02, "slope_cm-1_per_GPa": 6.5, "kinetic_energy_and_motion": "O 93%; stretches Al–O"}, {"frequency_cm-1": 767, "symmetry": "A2g", "allowed_in": "neither Raman nor infrared", "gruneisen_parameter": 1.53, "slope_cm-1_per_GPa": 5.8, "kinetic_energy_and_motion": "O 100%; stretches Al–O"}], "other_modes_as_cm-1_and_gruneisen_parameter": [[140, 2.5], [164, 3.7], [179, 2.28], [306, 1.13], [345, 0.0], [423, 1.31], [468, 1.11], [494, 1.38]], "bulk_modulus_GPa": 201, "percent_change_of_axes_for_1_percent_of_volume": {"a": 0.34, "c": 0.32}}, "measured": ["Measured: bulk modulus 195.8 GPa (average of Carpenter et al.'s measured elastic constants).", "Measured: bulk modulus 177 GPa (rhombohedral perovskite, XRD).", "Measured: bulk modulus 190 GPa."], "ground_state": {"method": "r²SCAN", "program": "dft", "energy_above_hull_meV_per_atom": 0, "magnetic_order": "none"}, "notes_on_the_results": {"notes": ["The line at 33 cm⁻¹ moves too unevenly on the two sides to have a single slope. Squeezing and stretching give Grüneisen parameters of 1.46 and −4.81. Any other figure for such a line is the mean of the two sides', and counts as no value.", "A separate calculation of its harmonic spectrum, by frozen waves, found no imaginary mode at its own wavevectors."]}, "run_times": {"this_property": ["r²SCAN relaxation in a fixed cell, 5 runs (10 atoms, 7×7×7 k-mesh): from 5 s (1 step) to 12 s (4 steps) on 16 vCPUs (AMD EPYC), summing to 37 s.", "r²SCAN DFPT Γ-point phonons with their ground state, 3 runs (10 atoms, 108 k-points): 25 to 46 s each on 16 vCPUs, summing to 1.8 min.", "Together these used 38 vCPU-minutes."]}}